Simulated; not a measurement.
{"formula": "CoMo2S4", "space_group": "C2/c", "property": "refractive index and optical absorption", "method": {"name": "r²SCAN by independent particles, moved to HSE06's gap, without excitons, local fields, phonons or spin–orbit coupling", "program": "dft", "known_error": "We have no test on magnets, and in our tests on 54 other crystals with direct gaps over 1.2 eV, it missed the refractive index measured below the gap by 3% on average."}, "notes": ["HSE06 can open a false gap in a magnetic chalcogenide, pnictide or intermetallic compound of V, Cr, Fe, Co or Ni that is really a metal, or make a real gap far too wide: in one of our tests three times the measured one.", "The onsets share the error of HSE06's gap. In our tests on 44 magnetic insulators of 3d metals, HSE06 missed the measured gap, mostly an edge of absorption, by 0.7 eV on average, and was usually too wide.", "The remaining notes are on the crystal's structure and ground state.", "A measured crystal that otherwise matches it is reported with a distortion to a lower symmetry, which the calculated one lacks.", "r²SCAN's large moments can open a gap in a chalcogenide or pnictide of Fe, Co or Ni that is really a metal, as FeSe is, though a real gap may also be over twice as wide.", "r²SCAN can choose the wrong magnetic order, or give one to a crystal that really has none.", "r²SCAN puts the magnetic metals Cr, Fe and Co too low in energy beside many of their compounds, so this crystal's energy above the hull may be too high."], "caution": "Some of these results are doubtful; see the notes after them.", "values": {"refractive_index_at_long_wavelengths": 4.2, "electronic_permittivity": 17.7, "refractive_index_at_589_nm": 4.13, "refractive_index_at_589_nm_by_polarisation": {"at 43° from c": 2.87, "at 17° from a": 4.29, "along b": 4.99}, "birefringence_at_long_wavelengths": 0.935, "birefringence_at_589_nm": 2.12, "abbe_number": null, "onset_of_direct_absorption_at_1_per_μm_eV": 1.02, "onset_above_band_gap_eV": 0.0, "onset_of_direct_absorption_at_10_per_μm_eV": 1.06, "direct_absorption_at_589_nm_per_μm": 26, "efficiency_of_an_ideal_solar_cell_0.5_μm_thick_by_direct_absorption_percent": 31.6}, "structure": {"cell": {"a": 11.877, "b": 6.583, "c": 12.806, "beta": 115.98}, "sites": [["Co", "8f", 0.2395, 0.1257, 0.2466], ["Mo", "8f", 0.0912, 0.1528, 0.9928], ["Mo", "8f", 0.0993, 0.4014, 0.494], ["S", "8f", 0.0189, 0.1279, 0.1363], ["S", "8f", 0.0408, 0.3809, 0.6497], ["S", "8f", 0.2334, 0.131, 0.884], ["S", "8f", 0.2467, 0.38, 0.3935]], "relaxed_in": "r²SCAN", "starting_structure": "a measured one from the Crystallography Open Database"}, "ground_state": {"method": "r²SCAN", "program": "dft", "energy_above_hull_meV_per_atom": 75, "magnetic_order": "antiferromagnetic"}, "notes_on_the_results": {"notes": ["Every transition is moved up by 0.85 eV, which makes the least direct gap 1.02 eV, as in HSE06. That is also its band gap.", "The transition across r²SCAN's least direct gap, at Γ, is weak: its Kane energy 2|p|²/m is 0.18 eV, as a mean over polarisations. The first transition at that point whose mean Kane energy is 1 eV or more lies 2.28 eV higher. But absorption is strong just above that gap, so the transition across the least direct gap doesn't describe the edge.", "The polarisations' onsets lie close together: their spread, from where one reaches 1 per μm to where all do, is 0.06 eV.", "Up to 8 eV, the mean ε₂, smoothed, has peaks of 11 at 1.4 eV and 17 at 2.9 eV.", "Light of 589 nm lies above the direct gap, so the index there is the real part of a complex one, which we haven't tested and which can change fast with the wavelength. The mean index rises by 0.0445 from 656 to 486 nm, for an Abbe number of 70.3, which doesn't count, since the crystal absorbs at or near those wavelengths.", "Sunlight (AM1.5G) offers 47.3 mA/cm² above the band gap of 1.02 eV, of which a film 500 nm thick on a mirror, with no reflection at its front, absorbs 47.2. With only the radiative loss of a perfect absorber with that gap, a film's efficiency would be 31.6%. That is as uncertain as the absorption near the edge.", "The shift exceeds the gap that it corrects, so the strength of the absorption near the edge is uncertain. Where that absorption is strong, the index is uncertain too, even at long wavelengths. In a magnet one shift for all transitions is crude, and those within an ion's own shell, which colour many such crystals, are missing.", "The remaining notes are on the crystal's structure and ground state.", "The crystal's relaxation began in space group Cc with 28 atoms in the primitive cell, and ended within 0.03 Å of the higher symmetry of space group C2/c."]}, "run_times": {"this_property": ["HSE06 single point with band energies (28 atoms, 15 k-points, bands at 6 k-points, spin-polarised): 3.5 min on 16 vCPUs (AMD EPYC).", "r²SCAN single point with independent-particle optics, 2 runs (28 atoms, 240 k-points, spin-polarised): 9.0 min (1 k-point for the optics, 93 empty bands) and 2.9 h (152 empty bands) on 16 vCPUs.", "Together these used 49 vCPU-hours."]}}